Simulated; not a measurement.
{"formula": "U2O(PO4)2", "space_group": "Cmce", "property": "electronic permittivity and Born charges", "method": {"name": "HSE06 perturbation theory, with the ions held, on the structure from r²SCAN+U (U = 1 eV on uranium), in its magnetic order", "program": "dft", "known_error": "In our tests of HSE06 on 15 magnetic insulators, beside four in which it gave no value or didn't finish, the electronic permittivity was typically 6% from the measured one, and no crystal's mean error was much over 10%, except in two compounds of Eu, whose values were 20 and 51% too high."}, "notes": ["The indices and the reflectance, at normal incidence, hold well below the gap and above the vibrations, and the polarisability is by Clausius and Mossotti's relation. A single permittivity is a mean over directions, and the single index and the reflectance follow from the mean electronic permittivity. The principal indices are listed lowest first, and the birefringence is their spread.", "Tensors have x along a and y in the plane of a and b, and a Born tensor is that of the atom at its site's listed position, with a row for each direction of the field. An element's sites are numbered in the structure's order.", "The structure's stability wasn't tested in HSE06.", "The values leave out spin–orbit coupling.", "The remaining notes are on the crystal's structure and ground state.", "The ground state's moments on uranium are the spins alone, without the orbital moments that spin–orbit coupling brings. The real moments on uranium, and their order, may be quite different, or they may vanish.", "In our tests on UO₂, CeO₂ and CeF₃, the gap in r²SCAN+U was about 1 to 3 eV too narrow (against the measured gaps in Chen and Kaltsoyannis, J. Phys. Chem. C 126, 11426, 2022; Lukens et al., Chemical Science, 2023; and Itoh et al., Journal of Luminescence, 2009).", "With spin–orbit coupling a gap in r²SCAN+U is usually too narrow, so it needn't be nearer the real one than the gap without.", "r²SCAN+U can choose the wrong magnetic order, or give one to a crystal that really has none."], "structure": {"cell": {"a": 7.117, "b": 9.054, "c": 12.75}, "sites": [["U", "8f", 0, 0.2082, 0.0698], ["P", "8f", 0, 0.1092, 0.3575], ["O", "4a", 0, 0, 0], ["O", "8f", 0, 0.0576, 0.6231], ["O", "8f", 0, 0.1407, 0.2412], ["O", "16g", 0.1689, 0.1827, 0.4147]], "relaxed_in": "r²SCAN+U (U = 1 eV on uranium)", "starting_structure": "a calculated one from the Materials Project"}, "values": {"electronic_permittivity": 3.04, "refractive_index": 1.74, "principal_refractive_indices": [1.691, 1.746, 1.791], "birefringence": 0.099, "reflectance_below_the_gap": 0.073, "electronic_polarisability_Å3_per_formula_unit": 19.8, "electronic_permittivity_tensor": [[2.86, 0, 0], [0, 3.21, 0], [0, 0, 3.05]], "born_charges_e": [{"site": "U", "mean": 5.47, "tensor": [[4.94, 0, 0], [0, 6.28, 0.41], [0, 0.45, 5.2]]}, {"site": "P", "mean": 4.31, "tensor": [[3.6, 0, 0], [0, 4.5, 0.05], [0, -0.12, 4.84]]}, {"site": "O1", "mean": -2.54, "tensor": [[-0.92, 0, 0], [0, -5.07, -1.96], [0, -2.02, -1.63]]}, {"site": "O2", "mean": -2.14, "tensor": [[-0.93, 0, 0], [0, -4.17, 0.75], [0, 0.74, -1.32]]}, {"site": "O3", "mean": -2.14, "tensor": [[-1.0, 0, 0], [0, -1.2, 0.65], [0, 0.73, -4.23]]}, {"site": "O4", "mean": -2.12, "tensor": [[-3.07, -0.41, -0.28], [-0.35, -1.44, -0.64], [-0.3, -0.5, -1.84]]}]}, "ground_state": {"method": "r²SCAN+U", "program": "dft", "energy_above_hull_meV_per_atom": 0, "magnetic_order": "antiferromagnetic"}, "run_times": {"this_property": ["HSE06 single point (26 atoms, 16 k-points, spin-polarised): 5.9 min on 16 vCPUs (AMD EPYC).", "HSE06 DFPT permittivity and Born charges with their ground state (26 atoms, 16 k-points, spin-polarised): 38 min on 32 vCPUs (AMD EPYC).", "Together these used 22 vCPU-hours."]}}